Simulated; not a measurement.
{"formula": "C20H12Cl4N2", "space_group": "P2_1/c", "property": "effective masses", "method": {"name": "r²SCAN+rVV10 without spin–orbit coupling or phonons, as the bare bands' conductivity masses, averaged over each edge's carriers at 300 K", "program": "The DFT code and BoltzTraP2 26.3.1"}, "notes": ["A carrier's mass is the harmonic mean over directions.", "The distance to the next band is the least at one k-point, among the states within 0.1 eV of the edge.", "A density-of-states mass gives the effective density of states at 300 K, and can lie under the conductivity mass where a band isn't parabolic.", "Values are capped at 50 mₑ. A heavier mass is only rough, and the interpolation's noise can make it far too light.", "Coordinates of k are in the reciprocal axes of the conventional cell.", "The remaining notes are on the crystal's structure and ground state.", "In a crystal of molecules, the gap in r²SCAN+rVV10 was typically 35 to 45% narrower than by G₀W₀ in our tests."], "caution": "The crystal's structure or ground state is in some doubt; see the notes after the results.", "values": {"electron_mass_mₑ": 5.0, "electron_masses_by_direction_mₑ": {"normal to the ab plane": 3.4, "along a": 5.2, "along b": 8.4}, "electron_density_of_states_mass_mₑ": 3.5, "effective_density_of_conduction_states_at_300_K_per_cm3": 1.7e+20, "conduction_bottom_at": "zone-boundary point k = (0.5, 0, 0)", "distance_to_the_next_conduction_band_eV": 0.0, "hole_mass_mₑ": 5.4, "hole_masses_by_direction_mₑ": {"along a": 1.9, "normal to the ab plane": 28, "along b": "over 50"}, "hole_density_of_states_mass_mₑ": 6.5, "effective_density_of_valence_states_at_300_K_per_cm3": 4.1e+20, "valence_top_at": "zone-boundary point k = (0, 0.5, 0.5)", "distance_to_the_next_valence_band_eV": 0.0}, "structure": {"cell": {"a": 3.829, "b": 14.596, "c": 16.278, "beta": 101.8}, "sites": [["C", "4e", 0.0046, 0.1866, 0.4619], ["C", "4e", 0.0662, 0.7045, 0.1875], ["C", "4e", 0.0507, 0.2381, 0.3933], ["C", "4e", 0.1636, 0.602, 0.0498], ["C", "4e", 0.2373, 0.619, 0.2025], ["C", "4e", 0.2809, 0.5701, 0.1308], ["C", "4e", 0.3373, 0.9151, 0.9979], ["C", "4e", 0.3775, 0.5439, 0.4227], ["C", "4e", 0.3809, 0.5796, 0.285], ["C", "4e", 0.4603, 0.5425, 0.5743], ["H", "4e", 0.1018, 0.2123, 0.525], ["H", "4e", 0.2105, 0.6514, 0.4947], ["H", "4e", 0.204, 0.5614, -0.0031], ["H", "4e", 0.1788, 0.1955, 0.9019], ["H", "4e", 0.3777, 0.0387, 0.2114], ["H", "4e", 0.4353, 0.5767, 0.6321], ["N", "4e", 0.2368, 0.5906, 0.3484], ["Cl", "4e", -0.0018, 0.7252, 0.7685], ["Cl", "4e", 0.4733, 0.0384, 0.6432]], "relaxed_in": "r²SCAN+rVV10", "starting_structure": "a measured one from the Crystallography Open Database"}, "ground_state": {"method": "r²SCAN+rVV10", "program": "dft", "energy_above_hull_meV_per_atom": 324, "magnetic_order": "none"}, "notes_on_the_results": {"notes": ["Holes, whose edge lies at the zone-boundary point k = (0, 0.5, 0.5): 1.95 mₑ along a, 28.1 normal to the ab plane and 210 along b, with a harmonic mean of 5.41. Their density-of-states mass, with all bands and valleys, is 6.45 mₑ. Two bands meet at the edge, to within 5 meV.", "The remaining notes are on the crystal's structure and ground state.", "Its volume ends 8% smaller and its cell's a ends 9% shorter than in the measured structure from which it began. The calculation leaves out thermal and zero-point expansion."], "on_the_method": {"known_error": "We have no test on crystals of molecules or on bands as narrow as its electrons' and holes', whose masses depend strongly on the functional, and whose real carriers often hop as small polarons."}}, "run_times": {"this_property": ["r²SCAN+rVV10 single point with band energies, 6 runs (76 atoms, 12 k-points): from 7 s (bands at 1 k-point) to 2.2 min (bands at 320 k-points) on 16 vCPUs (AMD EPYC), summing to 5.7 min.", "BoltzTraP2, band interpolation and Boltzmann transport (76 atoms, 4 bands, 209 irreducible k-points): 3 s on 4 vCPUs (AMD EPYC).", "Together these used 91 vCPU-minutes."]}}